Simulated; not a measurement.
{"formula": "C8H11N9O5", "space_group": "P2_1/m", "property": "effective masses", "method": {"name": "r²SCAN+rVV10 without spin–orbit coupling or phonons, as the bare bands' conductivity masses, averaged over each edge's carriers at 300 K", "program": "The DFT code and BoltzTraP2 26.3.1"}, "notes": ["A carrier's mass is the harmonic mean over directions.", "The distance to the next band is the least at one k-point, among the states within 0.1 eV of the edge.", "A density-of-states mass gives the effective density of states at 300 K, and can lie under the conductivity mass where a band isn't parabolic.", "Coordinates of k are in the reciprocal axes of the conventional cell.", "The remaining notes are on the crystal's structure and ground state.", "In a crystal of molecules, the gap in r²SCAN+rVV10 was typically 35 to 45% narrower than by G₀W₀ in our tests."], "structure": {"cell": {"a": 8.928, "b": 6.212, "c": 11.542, "beta": 94.45}, "sites": [["C", "2e", 0.0186, 0.25, 0.4208], ["C", "2e", 0.1236, 0.25, 0.21], ["C", "2e", 0.1765, 0.25, 0.095], ["C", "2e", 0.2175, 0.25, 0.3136], ["C", "2e", 0.797, 0.25, 0.4652], ["C", "2e", 0.9679, 0.25, 0.2128], ["C", "4f", 0.4427, 0.0527, 0.8186], ["H", "2e", -0.0118, 0.25, 0.801], ["H", "2e", 0.0065, 0.25, 0.6664], ["H", "2e", 0.2531, 0.25, 0.7977], ["H", "2e", 0.3384, 0.25, 0.3085], ["H", "2e", 0.337, 0.25, 0.9309], ["H", "4f", 0.3806, 0.5853, 0.8469], ["H", "4f", 0.4551, 0.0426, 0.7257], ["H", "4f", 0.4473, 0.5613, 0.1341], ["O", "2e", 0.0613, 0.25, 0.7431], ["O", "2e", 0.3113, 0.25, 0.0765], ["O", "2e", 0.5437, 0.25, 0.4863], ["O", "2e", 0.6987, 0.25, 0.6414], ["O", "2e", 0.8369, 0.25, 0.9317], ["N", "2e", 0.0713, 0.25, 0.0015], ["N", "2e", 0.168, 0.25, 0.4185], ["N", "2e", 0.3581, 0.25, 0.8431], ["N", "2e", 0.6694, 0.25, 0.5361], ["N", "2e", 0.7755, 0.25, 0.3508], ["N", "2e", 0.8665, 0.25, 0.1223], ["N", "2e", 0.9188, 0.25, 0.3223], ["N", "2e", 0.9271, 0.25, 0.0196], ["N", "2e", 0.938, 0.25, 0.5134]], "relaxed_in": "r²SCAN+rVV10", "starting_structure": "a measured one from the Crystallography Open Database"}, "values": {"electron_mass_mₑ": 3.2, "electron_masses_by_direction_mₑ": {"at 10° from a": 2.1, "along b": 3.7, "at 10° from the normal to the ab plane": 5.4}, "electron_density_of_states_mass_mₑ": 2.8, "effective_density_of_conduction_states_at_300_K_per_cm3": 1.2e+20, "conduction_bottom_at": "zone-boundary point k = (0, 0, 0.5)", "distance_to_the_next_conduction_band_eV": 0.26, "hole_mass_mₑ": 8.1, "hole_masses_by_direction_mₑ": {"along c": 4.5, "along b": 8.7, "normal to the bc plane": 32}, "hole_density_of_states_mass_mₑ": 5.5, "effective_density_of_valence_states_at_300_K_per_cm3": 3.2e+20, "valence_top_at": "zone-boundary point k = (0.5, 0, −0.5)", "distance_to_the_next_valence_band_eV": 0.02}, "ground_state": {"method": "r²SCAN+rVV10", "program": "dft", "energy_above_hull_meV_per_atom": 374, "magnetic_order": "none"}, "notes_on_the_results": {"notes": ["The remaining notes are on the crystal's structure and ground state.", "Its volume ends 9% smaller than in the measured structure from which it began. The calculation leaves out thermal and zero-point expansion."], "on_the_method": {"known_error": "We have no test on crystals of molecules or on bands as narrow as its electrons' and holes', whose masses depend strongly on the functional, and whose real carriers often hop as small polarons."}}, "run_times": {"this_property": ["r²SCAN+rVV10 single point with band energies, 5 runs (66 atoms, 18 k-points): from 9 s (bands at 30 k-points) to 2.8 min (bands at 320 k-points) on 16 vCPUs, summing to 7.2 min.", "BoltzTraP2, band interpolation and Boltzmann transport (66 atoms, 6 bands, 237 irreducible k-points): 2 s on 4 vCPUs (AMD EPYC).", "Together these used 1.9 vCPU-hours."]}}